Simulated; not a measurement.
{"formula": "TaMoNi6", "space_group": "Pmm2", "property": "orbital make-up of the electronic states", "method": {"name": "r²SCAN, with Löwdin's projections of the states", "program": "our DFT code", "known_error": "In our tests on 61 crystals, our DFT code and VASP agreed within 0.05 eV on a centre and 1 point on a share nine times in ten, but another choice of orbitals often changes a share by 10 to 60% of itself, and typically moves a centre by 0.1 eV, or by 0.3 for an early metal's d and 0.7 for a metal's p."}, "notes": ["Our DFT code projects the states on free atoms' orbitals, made orthogonal by Löwdin's method, and our own script averages over energy, so counts and shares are approximate.", "A shell's centre is the mean energy of the middle 80% of its filled states, over all its element's atoms, and its marks are the means around their 10% and 90% points. Its count includes its share of the bonds, so a formally empty shell has one too.", "Energies are from the Fermi level, and states are counted down to −12 eV, or −17 for Ta 5d and Mo 4d. A shell may have gaps between its marks, so its centre is a mean and needn't be a level. Weight in a distant band can pull a mark far out, and the centre too.", "Densities of states are of both spins, and are converged to about 5%, except beside narrow peaks and in dips. Those at the Fermi level are averaged over about 0.1 eV, so beside a steep edge they take in its tail.", "The rest of the states lies in shells that aren't named, such as most elements' outer s, or in no orbital, as between the atoms. Most metals' empty p shells aren't projected on, so their neighbours' counts and shares take in part of that weight.", "These states are calculated without spin–orbit coupling, which would split Ta 5d."], "structure": {"cell": {"a": 4.207, "b": 5.017, "c": 4.457}, "sites": [["Ta", "1a", 0, 0, 0], ["Mo", "1d", 0.5, 0.5, 0.3048], ["Ni", "1b", 0, 0.5, 0.9867], ["Ni", "1c", 0.5, 0, 0.3323], ["Ni", "2g", 0, 0.2552, 0.4932], ["Ni", "2h", 0.5, 0.2541, 0.8106]], "relaxed_in": "r²SCAN", "starting_structure": "a calculated one from the Materials Project"}, "values": {"filled_shells": {"Ta 5d": {"electrons_per_atom": 4.1, "centre_eV": -3.41, "lower_mark_eV": -5.4, "upper_mark_eV": -1.1}, "Mo 4d": {"electrons_per_atom": 5.4, "centre_eV": -3.31, "lower_mark_eV": -5.3, "upper_mark_eV": -0.7}, "Ni 3d": {"electrons_per_atom": 8.8, "centre_eV": -2.3, "lower_mark_eV": -4.2, "upper_mark_eV": -0.8}}, "states_at_the_fermi_level_per_eV_per_atom": 0.66, "mean_states_per_eV_per_atom_in_ranges_from_the_fermi_level": {"−1.5 to 0 eV": 1.39, "−0.3 to 0 eV": 0.73, "0 to 0.3 eV": 0.56, "0 to 1.5 eV": 0.66}, "shares_at_the_fermi_level_percent": {"Ni 3d": 58, "Mo 4d": 22, "Ta 5d": 7, "the rest": 12}, "states_at_the_fermi_level_per_eV_per_atom_of_its_element": {"Ta 5d": 0.37, "Mo 4d": 1.17, "Ni 3d": 0.51}}, "ground_state": {"method": "r²SCAN", "program": "our DFT code", "energy_above_hull_meV_per_atom": 0, "magnetic_order": "none"}, "notes_on_the_results": {"notes": ["Within 1.5 eV of the Fermi level the density of states, per eV and atom and averaged over about 0.1 eV, is highest (2.38) at −1.30 eV. Within 1.5 eV of the Fermi level it is lowest (0.54) at +0.25 eV."]}, "run_times": {"this_property": ["Our DFT code, r²SCAN single point with density of states (8 atoms, 504 k-points, 3,120-point k-mesh for the density of states): 48 s on 16 vCPUs (AMD EPYC)."]}}